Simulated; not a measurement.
{"formula": "Sr3Ca13", "space_group": "Amm2", "property": "Bader charges", "method": {"name": "r²SCAN, with Bader's analysis of the density", "program": "our DFT code", "known_error": "In our tests on over 100 crystals, our DFT code's and VASP's mean charges of an element differed by 0.01 e in the median, and by about 0.3 e at most, in perchlorates, where our DFT code's match a calculation with all the electrons."}, "notes": ["Sites are numbered by element in the order of the structure's list, and are given only where an element's atoms differ by 0.05 e or more.", "A Bader charge is not an oxidation state: in a salt it's usually smaller, and in an alloy it also counts how the atoms share the space.", "Our own script averages the atoms' charges, and gives any maximum of the density on a bond between two like atoms of a non-metal or metalloid to those atoms."], "caution": "Some of these results are doubtful; see the notes after them.", "structure": {"cell": {"a": 8.04, "b": 13.053, "c": 13.89}, "sites": [["Sr", "2a", 0, 0, 0], ["Sr", "4c", 0.2526, 0, 0.2574], ["Ca", "2a", 0, 0, 0.5084], ["Ca", "2b", 0.5, 0, 0.0006], ["Ca", "2b", 0.5, 0, 0.508], ["Ca", "4c", 0.2509, 0, 0.7507], ["Ca", "4d", 0, 0.2474, 0.8352], ["Ca", "4e", 0.5, 0.2433, 0.8384], ["Ca", "8f", 0.2519, 0.2465, 0.5862]], "relaxed_in": "r²SCAN", "starting_structure": "a calculated one from the Alexandria database"}, "values": {"mean_charges_e": null}, "ground_state": {"method": "r²SCAN", "program": "our DFT code", "energy_above_hull_meV_per_atom": 0, "magnetic_order": "ferromagnetic", "kind_of_order_is_decided_in_this_method": false}, "notes_on_the_results": {"notes": ["A run for this analysis departs from the ground state's: the energy differs by over 25 meV per atom and a moment differs by 0.22 μB. So one of the two isn't converged, or they are in different states. For that reason its figures, which follow, don't count as the crystal's values.", "Bader charges, in e, as each element's mean: Sr +0.72.", "The density has maxima away from the nuclei, whose 2.32 electrons per formula unit belong to no atom.", "Some are so faint that a small change of the density could remove them. Ca has +0.01 e with them and about −0.17 without, so its charge is not settled.", "Where an element's atoms differ, their charges by site are: Sr1 +0.77 and Sr2 +0.70.", "The atoms' regions have mean volumes, in Å³, of: Sr 35.2 and Ca 44.5. They leave out 6% of the cell, where the density is under 0.001 electrons per bohr³ or belongs to no atom.", "The remaining notes are on the crystal's structure and ground state.", "The magnetic order is undecided, since a rougher run with opposed spins, which are slight within the atomic spheres, ended near or below parallel spins and wasn't followed up. DFT often gives a metal weak moments that the real one lacks, so this one's may not be real."]}, "run_times": {"this_property": ["Our DFT code, r²SCAN single point with Bader charges, 2 runs (16 atoms, 120 k-points, spin-polarised): 9.2 to 12 min each on 16 vCPUs (Intel Xeon)."]}}